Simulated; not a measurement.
{"formula": "In6MoO12", "space_group": "R-3", "property": "point defect", "of": {"defect": "Cl on O's site", "site": ["O", "18f", 0.0172, 0.1768, 0.8814]}, "method": {"name": "r²SCAN supercell at one k-point, searched from several starting structures in PBEsol, relaxed in VASP, given its energies by single points in our DFT code, corrected for its size, and set against HSE06's band edges", "program": "VASP 6.6.1 for the supercells' structures, with our DFT code for their energies, our DFT code for the band edges and the permittivity, and pydefect 0.10.1 for the correction", "known_error": "Twenty donors' levels were 0.15 eV from measured ones on average, but the seven deeper than 0.1 eV were 0.4 off and the worst 1.4; formation energies were 0.5 eV off for Schottky and Frenkel pairs, nearly all in halides, and a like calculation of neutral oxygen vacancies was 0.8 eV off. All those tests but the oxygen vacancies' had VASP's energies for the supercells, and not our DFT code's. The cells weren't relaxed again in our DFT code, which would usually change the energies only slightly."}, "notes": ["Charges from +1 to −1 were calculated, in a supercell of 76 atoms whose images lie 9.5 Å apart. There, at one mean-value k-point, away from Γ, VASP relaxed eleven defect structures with PBEsol, and then, with r²SCAN, the best at each charge that the defect held. A relaxation stops, often at its first step in the second functional, once it is predicted to gain under 4 meV more in the first or 8 meV in the second, and that gain is counted. One that runs out of steps may have up to 50 meV left. The size correction (after Kumagai and Oba) uses a static permittivity of 21 to 99 by axis. Of two sites it is on the one that is lowest at a charge of +1, by 0.69 eV in PBEsol. Its other charges were started only there, and on another site its levels may differ.", "Only the nearest neighbours are listed, so longer bonds may be left out. In such a compound of Mo, HSE06's gap may be too wide as well as too narrow, and the levels' depths err with it. The edges' error also passes into the formation energies of charged states, and of those with a shallow or localised carrier.", "The remaining notes are on the crystal's structure and ground state.", "The gap in r²SCAN is typically 20 to 30% too narrow, by our tests."], "caution": "Some of these results are doubtful; see the notes after them.", "structure": {"cell": {"a": 9.508, "c": 8.951}, "sites": [["In", "18f", 0.0336, 0.2497, 0.6445], ["Mo", "3a", 0, 0, 0], ["O", "18f", 0.0172, 0.1768, 0.8814], ["O", "18f", 0.0195, 0.2187, 0.3946]], "relaxed_in": "r²SCAN", "starting_structure": "a calculated one from the Alexandria database"}, "values": {"host_band_gap_eV": 3.67, "stable_charges": [1], "further_charges_may_be_stable": true, "transition_levels": [], "formation_energy_with_fermi_level_at_valence_band_top_eV": {"+1": -1.6}, "formation_energy_with_fermi_level_in_mid_gap_eV": 0.24, "growth_for_these_energies": {"favours_the_defect": "most", "chemical_potentials_from_elements_at_0_K_eV": {"Cl": -1.44, "O": -2.17}, "in_equilibrium_with": ["the phases into which the crystal would decompose, in its place", "solid In₂O₃ from the Materials Project", "solid In₂Mo₃O₁₂ from the Materials Project", "solid MoO₂ from the Materials Project", "solid InOCl from the Materials Project"]}}, "ground_state": {"method": "r²SCAN", "program": "our DFT code", "energy_above_hull_meV_per_atom": 32, "magnetic_order": "none"}, "notes_on_the_results": {"notes": ["Aligned by the mean electrostatic potential, HSE06's valence-band top lies 0.74 eV below r²SCAN's, and its conduction-band bottom 0.20 eV above r²SCAN's, whose gap is 2.73 eV with the supercell's settings. Unless it is said below, a deep level stays put while those edges move, so its depth changes by that edge's shift.", "The formation energies and levels are from single points in our DFT code with r²SCAN, at the same k-point, on the structures that VASP relaxed: the perfect cell's and the defect's at a charge of +1, and also as the trapped electron distorts it. The elements' energies are our DFT code's too, as the chemical potentials are. The structures, the spins, the orbitals that decide which states count and the relaxation that follows a capture are VASP's. So are r²SCAN's own gap and band edges above, and the energy by which the perfect crystal traps a carrier, which therefore compares only roughly with the energies here.", "It isn't known whether the defect can turn negative.", "At a charge of +1, it has 3 In at 2.45 to 2.70 Å, 1 Mo at 2.50 Å and 7 O at 2.75 to 2.94 Å, where O had 1 Mo at 1.92 Å, 3 In at 2.21 to 2.81 Å and 7 O at 2.66 to 3.07 Å, and lies 0.3 Å off the site. At a charge of 0 the defect has the localised electron. 69% of its orbital is on one Mo. The Mo's 5 bonds to O, of 1.78 to 1.96 Å, change by between −0.01 and +0.10 Å, and its bond to Cl, of 2.50 Å, shortens by 0.02 Å.", "These energies put the crystal 32 meV per atom above its competing phases of other formulas, so it is taken as level with them, which narrows the chemical potentials' range or fixes them.", "The following capture's numbers are only for information, and aren't settled, since the energy of one of its two charges isn't. At a charge of 0 the defect can capture a hole from the valence-band top, which frees 3.00 eV. The atoms then move, by 2.3 amu^½ Å in mass-weighted distance, and give 0.87 eV to phonons, so the emission peaks at 2.13 eV. Of that relaxation, 0.33 eV is the correction for the cell's size, mostly for the ions' polarisation beyond it. The motion and its forces are only those within the cell. By the forces that set off that motion, the phonons' mean energy is 66 meV, and so the Huang–Rhys factor is 13. That makes the band 0.56 eV wide at half its height in the cold, and 0.61 eV at 300 K. The two states' parabolas cross 1.3 eV up, which is the classical barrier to capture without light. Any error in HSE06's gap passes into these energies.", "At a charge of −1 the extra electrons spread widely from each of the search's usual starting structures that settled in PBEsol, whose conduction band lies too low. So four distorted starting structures were relaxed again at a k-point where that band lies 0.06 eV higher. None gave a settled structure with those electrons localised in the gap. A DX centre isn't ruled out.", "An electron traps itself beside it by 0.68 eV, and in the perfect crystal by 0.64 eV, both by VASP, so the defect hardly binds it, and the energy and levels at a charge of 0 aren't counted.", "These numbers aren't settled, and are only for information. With the Fermi level at the valence-band top, the formation energy came out at 1.41 eV at a charge of 0. A localised carrier's energy is from an orbital of the distorted cell without it, and moves with its band edge from r²SCAN to HSE06. Counted from the valence-band top, the runs put the level (+1/0) at 3.00 eV.", "Cl₂ and O₂ are taken as no richer than at 1000 K and 1 bar, and all else is at 0 K. With the Fermi level less than 1.60 eV above the valence-band top its energy is below zero, so it would form until it had pushed the Fermi level back. The supercell's shape and volume were held, and the strain around this Cl reaches its images, so the formation energies may be too high or too low."]}, "run_times": {"this_property": ["Our DFT code, r²SCAN single point (19 atoms, 54 k-points): 9 s on 4 vCPUs (Intel Xeon 6975P-C).", "Our DFT code, HSE06 single point with band energies (19 atoms, 54 k-points, bands at 3 k-points): 57 s on 16 vCPUs (AMD EPYC).", "Our DFT code, r²SCAN single point with band energies (19 atoms, 100 k-points, bands at 4 k-points): 5 s on 16 vCPUs (Intel Xeon).", "Our DFT code, r²SCAN DFPT Γ-point phonons, permittivity and Born charges with their ground state (19 atoms, 81 k-points, further k-points of its own for the field's response): 62 s on 16 vCPUs (AMD EPYC).", "Our DFT code, r²SCAN DFPT Γ-point phonons with their ground state (19 atoms, 275 k-points): 84 s on 16 vCPUs (AMD EPYC).", "pydefect, finite-size charge corrections, 19 runs: 2 to 3 s each on 4 vCPUs, summing to 47 s.", "Our DFT code, r²SCAN single point, 3 runs (76 atoms, 1 k-point): from 25 s (charged cell) to 81 s on 4 vCPUs (Intel Xeon), summing to 2.2 min.", "Our DFT code, r²SCAN single point with band energies (19 atoms, 100 k-points, bands at 14 k-points): 23 s on 4 vCPUs (Intel Xeon).", "Its runs, timed or not, include those on the perfect crystal, and any on an element, but not those behind its hull of competing phases."]}}